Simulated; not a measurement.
{"formula": "Ag2GeTeS2", "space_group": "Imm2", "property": "point defect", "of": {"defect": "Te vacancy"}, "method": {"name": "HSE06 supercell at one k-point, with the atoms held where r²SCAN+rVV10 left them after a search in PBEsol, and corrected for its size", "program": "VASP 6.6.1, with our DFT code for the band gap and the permittivities, and pydefect 0.10.1 for the correction", "known_error": "Seven anion vacancies' levels were 0.5 eV from measured ones on average."}, "notes": ["Charges from +2 to −2 were calculated, in a supercell of 48 atoms whose images lie 10.2 Å apart. There, at one mean-value k-point, away from Γ, VASP relaxed twelve defect structures with PBEsol, and then, with r²SCAN+rVV10, the best at each charge that the defect held. A relaxation stops, often at its first step in the second functional, once it is predicted to gain under 4 meV more in the first or 8 meV in the second, and that gain is counted. One that runs out of steps may have up to 50 meV left. The size correction (after Kumagai and Oba) uses a static permittivity of 9.9 to 12.3 by axis, from our DFT code's perturbation theory with r²SCAN. That functional gives this crystal a direct gap of only 0.42 eV, so the permittivity is a rough one, from a coarse k-mesh that avoids the points of high symmetry.", "The remaining notes are on the crystal's structure and ground state.", "r²SCAN+rVV10 puts Cu's and Ag's filled d levels too high, so such a compound's gap is typically 0.6 to 1.1 eV too narrow, and can close."], "caution": "Some of these results are doubtful; see the notes after them.", "structure": {"cell": {"a": 4.113, "b": 11.938, "c": 6.065}, "sites": [["Ag", "4d", 0, 0.3204, 0], ["Ge", "2a", 0, 0, 0.0779], ["Te", "2b", 0, 0.5, 0.3006], ["S", "4d", 0, 0.1577, 0.2643]], "relaxed_in": "r²SCAN+rVV10", "starting_structure": "a calculated one, made by putting other elements into a structure from the Materials Project or the Crystallography Open Database and relaxing it with the learned potential PET-OMat"}, "values": {"host_band_gap_eV": 0.98, "further_charges_may_be_stable": true}, "ground_state": {"method": "r²SCAN+rVV10", "program": "our DFT code", "energy_above_hull_meV_per_atom": 37, "magnetic_order": "none"}, "notes_on_the_results": {"notes": ["VASP then ran HSE06 on five of the defect's structures and on the perfect cell, with the atoms held. Those are the states that were stable in r²SCAN or might become so, and the hybrid hasn't tested any other charge. The valence-band top is the perfect cell's highest level, moved by r²SCAN's step from its k-point to the true top, and the gap of 1.0 eV is HSE06's by our DFT code. These values leave out spin–orbit coupling, which hardly changes the ground state's gap.", "As the Fermi level rises through the gap, the defect's charge goes from +2 to 0, then −1, then −2. (+2/0) lies 0.21 eV above the valence-band top and 0.78 eV below the conduction-band bottom. It takes more than one electron at once, but there the charge +1 lies 0.07 eV higher, so near that a negative U isn't shown. (0/−1) lies 0.41 eV above the valence-band top and 0.57 eV below the conduction-band bottom. (−1/−2) lies 0.98 eV above the valence-band top and 0.00 eV below the conduction-band bottom.", "Counting from the valence-band top, the study from r²SCAN+rVV10's energies, in the same gap, has (0/−1) at 0.53 eV; (−1/−2) at 0.94 eV. Not all of that study's levels are settled.", "At a charge of +2, its 2 nearest Ge (at first 2.66 Å away) move about 0.65 Å outwards, and its 2 nearest Ag (at first 2.81 Å away) move about 0.45 Å outwards. At a charge of 0, its 2 nearest Ge (at first 2.66 Å away) move about 0.35 Å inwards, and its 2 nearest Ag (at first 2.81 Å away) move about 0.5 Å outwards. At a charge of −1, with one unpaired electron and 69% of the atoms' spin on two Ge, two Te and four S, its 2 nearest Ge (at first 2.66 Å away) move about 0.45 Å inwards, and its 2 nearest Ag (at first 2.81 Å away) move about 0.55 Å outwards. At a charge of −2, its 2 nearest Ge (at first 2.66 Å away) move about 0.55 Å inwards, and its 2 nearest Ag (at first 2.81 Å away) move about 0.55 Å outwards.", "That near the valence-band top, and at so high a charge, (+2/0) may not lie in the gap at all, given the error of the correction for the cell's size. That near the conduction-band bottom, and at so high a charge, (−1/−2) may not lie in the gap at all, given the error of the correction for the cell's size.", "The study in r²SCAN has these doubts, which the hybrid hasn't tested. With the Fermi level at the valence-band top, S on Te's site and a distant vacancy of S together cost 0.6 eV less, so there this vacancy may turn into such a pair."]}, "run_times": {"this_property": ["Our DFT code, r²SCAN single point, 2 runs (6 atoms): 9 s (64 k-points) and 15 s (240 k-points) on 4 vCPUs (AMD EPYC).", "Our DFT code, r²SCAN single point with band energies, 2 runs (6 atoms, 144 k-points): 9 s (bands at 4 k-points) and 29 s (bands at 162 k-points) on 4 vCPUs (AMD EPYC).", "Our DFT code, HSE06 single point with band energies (6 atoms, 135 k-points, bands at 1 k-point): 70 s on 16 vCPUs (AMD EPYC).", "Our DFT code, HSE06 single point (6 atoms, 135 k-points): 60 s on 16 vCPUs (AMD EPYC).", "Our DFT code, r²SCAN single point with band energies (6 atoms, 135 k-points, bands at 4 k-points): 11 s on 4 vCPUs (Intel Xeon 6975P-C).", "Our DFT code, r²SCAN DFPT permittivity and Born charges with their ground state (6 atoms, 48 k-points): 1.7 min on 4 vCPUs (AMD EPYC).", "Our DFT code, r²SCAN DFPT Γ-point phonons with their ground state (6 atoms, 48 k-points): 5.9 min on 4 vCPUs (AMD EPYC 9R45).", "pydefect, finite-size charge corrections, 17 runs: 2 to 3 s each on 4 vCPUs, summing to 42 s.", "Its runs, timed or not, include those on the perfect crystal, and the semilocal search for the defect's structures."]}}